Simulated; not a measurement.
{"formula": "Cs2Li2PbBr6", "space_group": "C2/m", "property": "band gap", "method": {"name": "HSE06, without phonons or spin–orbit coupling, but for the values that name the coupling", "program": "dft", "known_error": "In our tests on ten halides of Tl or Pb, HSE06 without spin–orbit coupling missed the measured gap by 0.3 eV on average, either way."}, "notes": ["HSE06's band edges were sought on its k-mesh, at points where the ground state's bands lie at or near their edges, and where its own levels pointed to a narrower gap. So a place that symmetry doesn't fix is usually taken from those bands, and is only rough.", "The change that spin–orbit coupling makes to the gap is from HSE06 made self-consistent with it.", "In our tests on five halides of Tl or Pb, HSE06's gap with the coupling was 0.4 to 1.0 eV narrower than the measured one.", "Coordinates of k are in the reciprocal axes of the conventional cell."], "structure": {"cell": {"a": 13.736, "b": 7.898, "c": 8.208, "beta": 116.56}, "sites": [["Cs", "4i", 0.2184, 0, 0.6893], ["Li", "4i", 0.4359, 0, 0.2585], ["Pb", "2a", 0, 0, 0], ["Br", "4i", 0.2435, 0, 0.1508], ["Br", "8j", 0.0434, 0.251, 0.2996]], "relaxed_in": "r²SCAN+rVV10", "starting_structure": "a calculated one from the Alexandria database"}, "values": {"band_gap_eV": 4.42, "gap_type": "indirect", "valence_top_at": "near k = (0, 0.44, 0.5)", "conduction_bottom_at": "zone-boundary point k = (0.5, 0.5, 0)", "least_direct_gap_eV": 4.67, "least_direct_gap_at": "zone-boundary point k = (0.5, 0.5, 0)", "band_gap_with_spin_orbit_eV": 3.84, "least_direct_gap_with_spin_orbit_eV": 4.12}, "ground_state": {"method": "r²SCAN+rVV10", "program": "dft", "energy_above_hull_meV_per_atom": 65, "band_gap_eV": 3.94, "band_gap_with_spin_orbit_eV": 3.36, "magnetic_order": "none"}, "run_times": {"this_property": ["HSE06 single point with band energies, 2 runs (11 atoms): 13 s (12 k-points, bands at 2 k-points) and 15 s (16 k-points, bands at 6 k-points) on 16 vCPUs (Intel Xeon).", "HSE06+SOC single point with band energies (11 atoms, 12 k-points, bands at 2 k-points): 77 s on 16 vCPUs (Intel Xeon).", "Together these used 28 vCPU-minutes."]}}